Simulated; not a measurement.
{"formula": "Zr4Co3Ga16", "space_group": "P4/mmm", "property": "plasma frequency and Fermi velocity", "method": {"name": "r²SCAN", "program": "The DFT code and BoltzTraP2 26.3.1", "known_error": "In our tests on 28 metals, its plasma frequencies missed the measured ones by 13% in the median and were mostly too high, most of all in the magnets Fe and FeSn, at 1.7 and 2.6 times the measured."}, "notes": ["BoltzTraP2 interpolated the bands from 385 irreducible k-points. The sums over the Fermi surface are at 300 K, without spin–orbit coupling. The plasma frequency is Drude's, unscreened. All electrons are taken to have one mean free path λ, which isn't calculated. Correlations that make electrons heavier are left out.", "The remaining notes are on the crystal's structure and ground state.", "r²SCAN puts the magnetic metals Cr, Fe and Co too low in energy beside many of their compounds, so one that has been made can seem unstable, most of all where that element is among its competing phases."], "structure": {"cell": {"a": 5.843, "c": 10.703}, "sites": [["Zr", "4i", 0, 0.5, 0.194], ["Co", "1a", 0, 0, 0], ["Co", "2e", 0, 0.5, 0.5], ["Ga", "2g", 0, 0, 0.2187], ["Ga", "2h", 0.5, 0.5, 0.1981], ["Ga", "4j", 0.2797, 0.2797, 0], ["Ga", "8r", 0.2527, 0.2527, 0.3811]], "relaxed_in": "r²SCAN", "starting_structure": "a calculated one from the Alexandria database"}, "values": {"plasma_frequency_eV": 3.24, "rms_fermi_velocity_1e5_m_per_s": 4.28, "resistivity_times_mean_free_path_1e-16_ohm_m2": 21.4, "lowest_plasma_frequency_eV": 2.33, "highest_plasma_frequency_eV": 3.61, "resistivity_times_mean_free_path_along_best_axis_1e-16_ohm_m2": 17.4, "resistivity_times_mean_free_path_along_worst_axis_1e-16_ohm_m2": 39.6}, "ground_state": {"method": "r²SCAN", "program": "dft", "energy_above_hull_meV_per_atom": 36, "magnetic_order": "none"}, "notes_on_the_results": {"notes": ["The plasma frequency is 3.61 eV in the ab plane and 2.33 along c, with a root mean square of 3.24. On their own k-mesh, these sums have 0.35 states per eV and atom at the Fermi level.", "The resistivity times λ is 17.4 × 10⁻¹⁶ Ω m² in the ab plane and 39.6 along c, with a harmonic mean of 21.4."]}, "run_times": {"this_property": ["r²SCAN single point with band energies, 7 runs (23 atoms, 128 k-points): from 18 s (bands at 30 k-points) to 2.7 min (bands at 320 k-points) on 16 vCPUs, summing to 9.3 min.", "BoltzTraP2, band interpolation and Boltzmann transport, 4 runs (23 atoms, 9 bands): from 3 s (30 irreducible k-points) to 6 s (385 irreducible k-points) on 4 vCPUs (Intel Xeon), summing to 15 s.", "Together these used 2.5 vCPU-hours."]}}